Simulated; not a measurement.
{"formula": "Nb2V2GeSi", "space_group": "P4mm", "property": "orbital make-up of the electronic states", "method": {"name": "r²SCAN, with Löwdin's projections of the states", "program": "our DFT code", "known_error": "In our tests on 61 crystals, our DFT code and VASP agreed within 0.05 eV on a centre and 1 point on a share nine times in ten, but another choice of orbitals often changes a share by 10 to 60% of itself, and typically moves a centre by 0.1 eV, or by 0.3 for an early metal's d and 0.7 for a metal's p."}, "notes": ["Our DFT code projects the states on free atoms' orbitals, made orthogonal by Löwdin's method, and our own script averages over energy, so counts and shares are approximate.", "A shell's centre is the mean energy of the middle 80% of its filled states, over all its element's atoms, and its marks are the means around their 10% and 90% points. Its count includes its share of the bonds, so a formally empty shell has one too.", "Energies are from the Fermi level, and states are counted down to −17 eV. A shell may have gaps between its marks, so its centre is a mean and needn't be a level. Weight in a distant band can pull a mark far out, and the centre too.", "Densities of states are of both spins, and are converged to about 5%, except beside narrow peaks and in dips. Those at the Fermi level are averaged over about 0.1 eV, so beside a steep edge they take in its tail.", "The rest of the states lies in shells that aren't named, such as most elements' outer s, or in no orbital, as between the atoms. Most metals' empty p shells aren't projected on, so their neighbours' counts and shares take in part of that weight."], "caution": "The crystal's structure or ground state is in some doubt; see the notes after the results.", "values": {"filled_shells": {"Nb 4d": {"electrons_per_atom": 4.4, "centre_eV": -2.62, "lower_mark_eV": -6.1, "upper_mark_eV": -0.7}, "V 3d": {"electrons_per_atom": 4.0, "centre_eV": -1.98, "lower_mark_eV": -4.3, "upper_mark_eV": -0.6}, "Ge 4s": {"electrons_per_atom": 1.3, "centre_eV": -9.87, "lower_mark_eV": -10.8, "upper_mark_eV": -7.4}, "Ge 4p": {"electrons_per_atom": 3.0, "centre_eV": -3.82, "lower_mark_eV": -5.5, "upper_mark_eV": -2.1}, "Si 3p": {"electrons_per_atom": 2.9, "centre_eV": -3.77, "lower_mark_eV": -5.5, "upper_mark_eV": -2.1}}, "states_at_the_fermi_level_per_eV_per_atom": 0.41, "mean_states_per_eV_per_atom_in_ranges_from_the_fermi_level": {"−1.5 to 0 eV": 0.59, "−0.3 to 0 eV": 0.43, "0 to 0.3 eV": 0.54, "0 to 1.5 eV": 0.75}, "shares_at_the_fermi_level_percent": {"Nb 4d": 52, "V 3d": 40, "Si 3p": 2, "Ge 4p": 2, "the rest": 4}, "states_at_the_fermi_level_per_eV_per_atom_of_its_element": {"Nb 4d": 0.64, "V 3d": 0.49, "Ge 4s": 0.003, "Ge 4p": 0.053, "Si 3p": 0.058}}, "structure": {"cell": {"a": 3.566, "c": 7.074}, "sites": [["Nb", "1a", 0, 0, 0], ["Nb", "1b", 0.5, 0.5, 0.2766], ["V", "2c", 0.5, 0, 0.6476], ["Ge", "1a", 0, 0, 0.385], ["Si", "1b", 0.5, 0.5, 0.8996]], "relaxed_in": "r²SCAN", "starting_structure": "a calculated one from the Open Quantum Materials Database"}, "ground_state": {"method": "r²SCAN", "program": "our DFT code", "energy_above_hull_meV_per_atom": 26, "magnetic_order": "antiferromagnetic", "kind_of_order_is_decided_in_this_method": false}, "notes_on_the_results": {"notes": ["Within 1.5 eV of the Fermi level the density of states, per eV and atom and averaged over about 0.1 eV, is highest (1.36) at the upper end of that range. Within 1.5 eV of the Fermi level it is lowest (0.41) at +0.05 eV.", "The remaining notes are on the crystal's structure and ground state.", "The magnetic order is undecided, since the lowest states are too close to rank with confidence. Only some starts reach its moments, and DFT often gives such a metal moments that the real one lacks, so this one's may not be real."]}, "run_times": {"this_property": ["Our DFT code, r²SCAN single point with density of states (6 atoms, 500 k-points, 3,240-point k-mesh for the density of states, spin-polarised): 65 s on 16 vCPUs (AMD EPYC)."]}}